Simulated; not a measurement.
{"formula": "PuFeGeH2", "space_group": "Cmcm", "property": "magnetic ground state among collinear orders", "method": {"name": "r²SCAN", "program": "dft", "known_error": "On compounds of Ce, Yb and the actinides in our tests, it told rightly whether a magnet has a net moment or is an antiferromagnet in 29 of 41, and gave moments to 30 of 43 that have no magnetic order."}, "notes": ["The moments are spins alone, and a site's is that within a sphere whose radius is about 0.4 of its atom's shortest bond.", "The values with spin–orbit coupling rest on a further run, with no atom moved and the spins started along c. All the others leave it out. A small change in an actinide's spin doesn't show that the coupling matters little.", "A partly filled 5f shell has several states in r²SCAN, and a calculation can end in one that is up to 0.1 eV per atom above the lowest, with another gap and another ranking of the magnetic orders. In our tests, r²SCAN's volumes for metals with moments on plutonium ran from 6% too small to 10% too large.", "The moments on plutonium are the spins alone, without the orbital moment, which opposes the spin and is usually as large or larger. The real moments on plutonium, and their order, may be quite different, and in many such metals they vanish. With five 5f electrons plutonium's real moment is about 1 μB at most, and with six it is zero, so a larger spin here doesn't mean a larger real moment.", "The fillings of the 5f orbitals in these states weren't compared, so some of the difference between them may not be a coupling of the spins.", "Plain r²SCAN's moments in the antiferromagnetic metals that we tested were about right where the measured ones are large, but 1 to 2 μB too high where those are about 2 μB or less. Plain r²SCAN also gives moments, small or large, to many metals that have no magnetic order.", "DFT can miss strong correlation in the 5f bands of plutonium, so the real states at the Fermi level may be quite different."], "caution": "Some of these results are doubtful; see the notes after them.", "structure": {"cell": {"a": 3.869, "b": 10.759, "c": 5.796}, "sites": [["Pu", "4c", 0, 0.2949, 0.25], ["Fe", "4a", 0, 0, 0], ["Ge", "4c", 0, 0.5736, 0.25], ["H", "8f", 0, 0.1645, 0.5573]], "relaxed_in": "r²SCAN", "starting_structure": "a calculated one from the Alexandria database"}, "values": {"magnetic_order": "antiferromagnetic", "kind_of_order_is_decided_in_this_method": true, "net_moment_μB_per_formula_unit": 0.0, "site_moments_μB": {"Pu": [4.21, -4.21], "Fe": [2.43, -2.43]}, "with_spin_orbit": {"sizes_of_spin_moments_μB": {"Pu": 3.99, "Fe": 2.42}}, "without_it_on_the_same_k_points": {"sizes_of_spin_moments_μB": {"Pu": 4.21, "Fe": 2.43}}, "list_of_orders": [{"order": "the ground state's order (spins opposed in none of the Fe–Fe pairs at 2.90 Å, half of the Fe–Pu pairs at 3.27 Å and none at 3.49 Å)", "energy_meV_per_magnetic_atom": -54}, {"order": "spins opposed in all of the Fe–Fe pairs at 2.90 Å, half of the Fe–Pu pairs at 3.27 Å and half at 3.49 Å", "energy_meV_per_magnetic_atom": -14.3}, {"order": "spins opposed in none of the Fe–Fe pairs at 2.90 Å, none of the Fe–Pu pairs at 3.27 Å and all at 3.49 Å", "energy_meV_per_magnetic_atom": -6.1}, {"order": "parallel spins", "energy_meV_per_magnetic_atom": 0}, {"order": "Fe opposed to Pu (spins opposed in none of the Fe–Fe pairs at 2.90 Å, all of the Fe–Pu pairs at 3.27 Å and all at 3.49 Å)", "energy_meV_per_magnetic_atom": 42}]}, "ground_state": {"method": "r²SCAN", "program": "dft", "energy_above_hull_meV_per_atom": 44}, "notes_on_the_results": {"notes": ["By their coarse meshes of k-points, the list's energies can be several meV off.", "Spins are parallel out to 2.90 Å, and opposed in half of the Fe–Pu pairs at 3.27 Å and in none at 3.49 Å. The spins form (110) layers 1.1 to 1.5 Å apart, three up and three down.", "This is the lowest state found from 24 collinear starts. The list's distances and energies, per Pu or Fe atom, are from rougher runs with fewer k-points, on one structure close to the final one. With the two compared states relaxed and with the full k-points, this state lies 67 meV per Pu or Fe atom below parallel spins. The list leaves out further states, from −5.7 up.", "In its magnetic order, a distortion strains the crystal by up to 1.0% and shifts atoms by up to 0.03 Å, which is averaged out in the structure that is given.", "Spin–orbit coupling takes the ground state's density of states at the Fermi level from 0.48 to 0.64 per eV per atom. So large a change may come from a sharp peak, and is then unreliable."]}}